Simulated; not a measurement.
{"formula": "Pd2CuAg5", "space_group": "Pbam", "property": "orbital make-up of the electronic states", "method": {"name": "r²SCAN, with Löwdin's projections of the states", "program": "our DFT code", "known_error": "In our tests on 61 crystals, our DFT code and VASP agreed within 0.05 eV on a centre and 1 point on a share nine times in ten, but another choice of orbitals often changes a share by 10 to 60% of itself, and typically moves a centre by 0.1 eV, or by 0.3 for an early metal's d and 0.7 for a metal's p."}, "notes": ["Our DFT code projects the states on free atoms' orbitals, made orthogonal by Löwdin's method, and our own script averages over energy, so counts and shares are approximate.", "A shell's centre is the mean energy of the middle 80% of its filled states, over all its element's atoms, and its marks are the means around their 10% and 90% points. Its count includes its share of the bonds, so a formally empty shell has one too.", "Energies are from the Fermi level, and states are counted down to −12 eV. A shell may have gaps between its marks, so its centre is a mean and needn't be a level. Weight in a distant band can pull a mark far out, and the centre too.", "Densities of states are of both spins, and are converged to about 5%, except beside narrow peaks and in dips. Those at the Fermi level are averaged over about 0.1 eV, so beside a steep edge they take in its tail."], "caution": "Some of these results are doubtful; see the notes after them.", "values": {"filled_shells": {"Pd 4d": {"electrons_per_atom": 9.6, "centre_eV": -2.14, "lower_mark_eV": -4.7, "upper_mark_eV": -1.1}, "Cu 3d": {"electrons_per_atom": 9.8, "centre_eV": -2.09, "lower_mark_eV": -3.3, "upper_mark_eV": -1.2}, "Ag 4d": {"electrons_per_atom": 9.9, "centre_eV": -4.56, "lower_mark_eV": -5.8, "upper_mark_eV": -2.7}}, "states_at_the_fermi_level_per_eV_per_atom": 0.31, "mean_states_per_eV_per_atom_in_ranges_from_the_fermi_level": {"−1.5 to 0 eV": 0.89, "−0.3 to 0 eV": 0.29, "0 to 0.3 eV": 0.28, "0 to 1.5 eV": 0.24}, "shares_at_the_fermi_level_percent": {"Pd 4d": 15, "Ag 4d": 13, "Cu 3d": 6, "the rest": 67}, "states_at_the_fermi_level_per_eV_per_atom_of_its_element": {"Pd 4d": 0.19, "Cu 3d": 0.14, "Ag 4d": 0.063}}, "structure": {"cell": {"a": 5.684, "b": 11.34, "c": 3.955}, "sites": [["Pd", "4g", 0.2362, 0.1198, 0], ["Cu", "2b", 0, 0, 0.5], ["Ag", "2d", 0, 0.5, 0.5], ["Ag", "4g", 0.2468, 0.3761, 0], ["Ag", "4h", 0.008, 0.7529, 0.5]], "relaxed_in": "r²SCAN", "starting_structure": "a calculated one from the Alexandria database"}, "ground_state": {"method": "r²SCAN", "program": "our DFT code", "energy_above_hull_meV_per_atom": 40, "magnetic_order": "none"}, "notes_on_the_results": {"notes": ["Within 1.5 eV of the Fermi level the density of states, per eV and atom and averaged over about 0.1 eV, is highest (2.58) at −1.40 eV. It stays above half of that from −1.93 to −1.12 eV, which reaches beyond those 1.5 eV. Within 1.5 eV of the Fermi level it is lowest (0.18) at +0.70 eV.", "The rest of the states lies in shells that aren't named, such as most elements' outer s, or in no orbital, as between the atoms. At the Fermi level it is so large that the named shells are a poor description. Most metals' empty p shells aren't projected on, so their neighbours' counts and shares take in part of that weight."]}, "run_times": {"this_property": ["Our DFT code, r²SCAN single point with density of states (16 atoms, 162 k-points, 1,224-point k-mesh for the density of states): 1.7 min on 16 vCPUs (Intel Xeon)."]}}